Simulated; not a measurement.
{"formula": "CsCrOsO6", "space_group": "P312", "property": "electric field gradients and quadrupole couplings", "method": {"name": "r²SCAN", "program": "dft", "known_error": "These runs use the DFT code's usual PAW data, as the ground state did."}, "notes": ["The gradients are for atoms at rest. Vzz is the tensor's principal value of largest size. A coupling is the size of eQVzz/h, for the isotope's tabulated quadrupole moment Q (Stone, IAEA, INDC(NDS)-0833, 2021).", "Spin–orbit coupling is left out, which can move the gradients at and beside Os. In our tests it moved some heavy elements' by next to nothing, and Bi's in Bi₂Se₃ by over half.", "We haven't compared a gradient at Os with measurement, so the known error doesn't cover it.", "The remaining notes are on the crystal's structure and ground state.", "r²SCAN can choose the wrong magnetic order, or give one to a crystal that really has none."], "caution": "The crystal's structure or ground state is in some doubt; see the notes after the results.", "values": {"sites": {"Cs": {"Vzz_1e21_V_per_m2": -11.7, "asymmetry": 0.02, "isotope": "133Cs", "quadrupole_coupling_size_MHz": 0.972, "highest_NQR_line_MHz": 0.208}, "Cr": {"Vzz_1e21_V_per_m2": 0.41, "asymmetry": 0.72, "isotope": "53Cr", "quadrupole_coupling_size_MHz": 1.49, "highest_NQR_line_MHz": 0.808}, "Os": {"Vzz_1e21_V_per_m2": 8.11, "asymmetry": 0.26, "Vzz_axis": "along c", "isotope": "189Os", "quadrupole_coupling_size_MHz": 169, "highest_NQR_line_MHz": 85.3}, "O": {"Vzz_1e21_V_per_m2": 3.85, "asymmetry": 0.31, "isotope": "17O", "quadrupole_coupling_size_MHz": 2.38, "highest_NQR_line_MHz": 0.701}}}, "structure": {"cell": {"a": 5.125, "c": 6.635}, "sites": [["Cs", "1a", 0, 0, 0], ["Cr", "1d", "1/3", "2/3", 0.5], ["Os", "1f", "2/3", "1/3", 0.5], ["O", "6l", 0.3974, 0.0084, 0.6577]], "relaxed_in": "r²SCAN", "starting_structure": "a calculated one from the Alexandria database"}, "ground_state": {"method": "r²SCAN", "program": "dft", "energy_above_hull_meV_per_atom": 108, "magnetic_order": "antiferromagnetic", "kind_of_order_is_decided_in_this_method": false}, "notes_on_the_results": {"notes": ["By Löwdin's projections in the DFT code, Os's d orbitals hold 5.46 electrons, and dxy + dx²−y² − (dxz + dyz)/2 − dz² is +0.11, with z along the axis of Vzz. These counts move charge from anions to cations, so they compare only between sites with like neighbours, and to about 0.03 electron. A positive imbalance makes Vzz more positive, but uneven p orbitals, which aren't counted, often outweigh it.", "The gradients are those of the magnetic state, whose order, uneven filling of the orbitals or slight distortion can give a site a gradient or an asymmetry that the structure's symmetry forbids. Where it makes a site's atoms differ, the largest is given. Vzz runs from +3.51 to +3.85 at O. An NQR line leaves out the hyperfine field of that order, which would split it.", "The remaining notes are on the crystal's structure and ground state.", "The magnetic order is undecided, since the states that were compared may fill their orbitals differently.", "In its magnetic order, a distortion shifts atoms by up to 0.02 Å, which is averaged out in the structure that is given.", "The ground state's band edges weren't searched for again with spin–orbit coupling, so its gap with that may be too wide.", "Without a U, the gap in r²SCAN of a compound with moments on an open d shell can be several times too narrow."]}, "run_times": {"this_property": ["r²SCAN single point with electric field gradients (36 atoms, 75 k-points, spin-polarised): 3.2 min on 16 vCPUs (Intel Xeon).", "r²SCAN single point (36 atoms, 75 k-points, spin-polarised): 2.8 min on 16 vCPUs (Intel Xeon).", "Together these used 96 vCPU-minutes."]}}